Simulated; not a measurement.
{"series": "Wet etching by H₂O₂, as an oxidant, with 3 further water molecules: Ge(GeH₃)–H, with H or OH on the centre", "what_changes": "the number of OH groups on the centre", "about": "These values are gathered from the members' own records, and the series may have further members that aren't given here. A pair of members is compared in the methods that have both. The methods disagree on it if two put it in opposite orders, each by more than any stated margin, and it's otherwise too close to tell if one is within that margin. Signs are counted likewise. A percentage is null where the mean size is within the margin. Agreement between methods doesn't show that they're right.", "quantities": [{"quantity": "the free-energy barrier at 25 °C, in kJ/mol, as the largest rise from the separate reactants, their complex or an intermediate", "methods_and_checks": ["Each cluster is a free molecule, whose name gives the bond that breaks after a dash, or as atoms 1 and 2 of its SMILES, and one step's rate isn't a film's etch rate. The functionals' values are def2-TZVPD single points by PySCF 2.15.1, in SMD water unless another continuum is named, on B3LYP-D4's structures, which a learned potential proposed, and with B3LYP-D4's vibrations. Any CCSD(T) is Psi4 1.11's DLPNO, with MP2's correction to the basis limit and ωB97M-V's solvation. The separate reactants are the cluster alone, and the etchant with its waters, each at 1 mol/L but for water, which is pure. Every method's barrier is along the path whose top is the lowest found by ωB97M-V, though it may start from a minimum beside that path, and every method's highest free energy is on that same path, which needn't be the lowest by the other methods. These calculations missed their check against measurements. ωB97M-V's barriers are 13 kJ/mol (17%) off on average for molecules in water, and order 49 of 53 clearly different pairs rightly, but its differences are about as far off as the measured ones are large. Against films' etch rates it's 27 kJ/mol (30%) off for Si, Ge and their compounds, and 44 (54%) too low for metals' oxides. It orders only 24 of 35 clear pairs of films rightly, and wrongly makes nitride faster than silica in dilute HF, and Ge slower than Si in H₂O₂.", "In our oxidations by peroxides, ωB97M-V is on average 14 kJ/mol (about 12% of the barrier) above CCSD(T) at 100 highest saddles whose O–O is over 1.7 Å, by up to 49, but on average level with it at 292 shorter ones. So a barrier with a long O–O is probably too high, and its choice between two mechanisms with unlike O–O lengths is unreliable.", "The products' complex is the lowest oxidised form that was found, which may lie further steps beyond the last saddle."], "members": [{"member": "GeH₂(GeH₃)–H", "note": "Oxidation in one step. Its record lists a doubt.", "ωB97M-V": 168.2, "PBE0-D3(BJ)": 131.0, "r²SCAN-D4": 92.3, "LC-ωPBE-D3(BJ)": 191.4, "ωB97M-V in C-PCM": 180.4}, {"member": "GeH(GeH₃)(OH)–H", "note": "Oxidation in several steps.", "ωB97M-V": 154.9, "LC-ωPBE-D3(BJ)": 176.1, "ωB97M-V in C-PCM": 160.7}, {"member": "Ge(GeH₃)(OH)₂–H", "note": "Oxidation in several steps.", "ωB97M-V": 146.0, "PBE0-D3(BJ)": 132.6, "LC-ωPBE-D3(BJ)": 168.1, "ωB97M-V in C-PCM": 142.1}]}, {"quantity": "the path's highest free energy above the separate reactants at 25 °C, in kJ/mol", "methods_and_checks": ["Each cluster is a free molecule, whose name gives the bond that breaks after a dash, or as atoms 1 and 2 of its SMILES, and one step's rate isn't a film's etch rate. The functionals' values are def2-TZVPD single points by PySCF 2.15.1, in SMD water unless another continuum is named, on B3LYP-D4's structures, which a learned potential proposed, and with B3LYP-D4's vibrations. Any CCSD(T) is Psi4 1.11's DLPNO, with MP2's correction to the basis limit and ωB97M-V's solvation. The separate reactants are the cluster alone, and the etchant with its waters, each at 1 mol/L but for water, which is pure. Every method's barrier is along the path whose top is the lowest found by ωB97M-V, though it may start from a minimum beside that path, and every method's highest free energy is on that same path, which needn't be the lowest by the other methods. These calculations missed their check against measurements. ωB97M-V's barriers are 13 kJ/mol (17%) off on average for molecules in water, and order 49 of 53 clearly different pairs rightly, but its differences are about as far off as the measured ones are large. Against films' etch rates it's 27 kJ/mol (30%) off for Si, Ge and their compounds, and 44 (54%) too low for metals' oxides. It orders only 24 of 35 clear pairs of films rightly, and wrongly makes nitride faster than silica in dilute HF, and Ge slower than Si in H₂O₂.", "In our oxidations by peroxides, ωB97M-V is on average 14 kJ/mol (about 12% of the barrier) above CCSD(T) at 100 highest saddles whose O–O is over 1.7 Å, by up to 49, but on average level with it at 292 shorter ones. So a barrier with a long O–O is probably too high, and its choice between two mechanisms with unlike O–O lengths is unreliable.", "The products' complex is the lowest oxidised form that was found, which may lie further steps beyond the last saddle."], "members": [{"member": "GeH₂(GeH₃)–H", "ωB97M-V": 168.2, "PBE0-D3(BJ)": 131.0, "r²SCAN-D4": 92.3, "LC-ωPBE-D3(BJ)": 191.4, "ωB97M-V in C-PCM": 180.4}, {"member": "GeH(GeH₃)(OH)–H", "ωB97M-V": 154.9, "LC-ωPBE-D3(BJ)": 176.1, "ωB97M-V in C-PCM": 160.7}, {"member": "Ge(GeH₃)(OH)₂–H", "ωB97M-V": 146.0, "PBE0-D3(BJ)": 132.6, "LC-ωPBE-D3(BJ)": 168.1, "ωB97M-V in C-PCM": 142.1}]}, {"quantity": "the free energy of the whole reaction with the neutral reagent, between separate molecules with no explicit water at 25 °C, in kJ/mol", "methods_and_checks": ["Each cluster is a free molecule, whose name gives the bond that breaks after a dash, or as atoms 1 and 2 of its SMILES, and one step's rate isn't a film's etch rate. The functionals' values are def2-TZVPD single points by PySCF 2.15.1, in SMD water unless another continuum is named, on B3LYP-D4's structures, which a learned potential proposed, and with B3LYP-D4's vibrations. Any CCSD(T) is Psi4 1.11's DLPNO, with MP2's correction to the basis limit and ωB97M-V's solvation. The separate reactants are the cluster alone, and the etchant with its waters, each at 1 mol/L but for water, which is pure.", "Against eight measured equilibria, ωB97M-V's net reactions are 28 kJ/mol (109%) too favourable for the four in which HF replaces a borate's OH, and 6 (47%) off on average for the rest."], "members": [{"member": "GeH₂(GeH₃)–H", "ωB97M-V": -353.4, "PBE0-D3(BJ)": -348.7, "r²SCAN-D4": -349.3, "LC-ωPBE-D3(BJ)": -354.0, "CCSD(T)": -363.0, "ωB97M-V in C-PCM": -345.1}, {"member": "GeH(GeH₃)(OH)–H", "ωB97M-V": -378.3, "PBE0-D3(BJ)": -373.4, "r²SCAN-D4": -375.7, "LC-ωPBE-D3(BJ)": -378.9, "CCSD(T)": -388.4, "ωB97M-V in C-PCM": -370.7}, {"member": "Ge(GeH₃)(OH)₂–H", "ωB97M-V": -383.8, "PBE0-D3(BJ)": -378.7, "r²SCAN-D4": -382.3, "LC-ωPBE-D3(BJ)": -384.0, "CCSD(T)": -395.0, "ωB97M-V in C-PCM": -377.8}], "agreement": {"margin": 4.0, "all methods": {"on_each_member's_sign": {"agree": 3, "disagree": 0}, "on_each_pair's_order": {"agree": 3, "disagree": 0}}, "PBE0-D3(BJ) against ωB97M-V": {"on_each_member's_sign": {"agree": 3, "disagree": 0}, "on_each_pair's_order": {"agree": 3, "disagree": 0}, "mean_difference": 4.9, "mean_absolute_difference_as_percent_of_the_mean_size": 1.3, "mean_absolute_difference_in_changes_between_members_as_percent_of_their_mean_size": 1.3}, "r²SCAN-D4 against ωB97M-V": {"on_each_member's_sign": {"agree": 3, "disagree": 0}, "on_each_pair's_order": {"agree": 3, "disagree": 0}, "mean_difference": 2.73, "mean_absolute_difference_as_percent_of_the_mean_size": 0.7, "mean_absolute_difference_in_changes_between_members_as_percent_of_their_mean_size": 8.6}, "LC-ωPBE-D3(BJ) against ωB97M-V": {"on_each_member's_sign": {"agree": 3, "disagree": 0}, "on_each_pair's_order": {"agree": 3, "disagree": 0}, "mean_difference": -0.467, "mean_absolute_difference_as_percent_of_the_mean_size": 0.1, "mean_absolute_difference_in_changes_between_members_as_percent_of_their_mean_size": 1.3}, "CCSD(T) against ωB97M-V": {"on_each_member's_sign": {"agree": 3, "disagree": 0}, "on_each_pair's_order": {"agree": 3, "disagree": 0}, "mean_difference": -10.3, "mean_absolute_difference_as_percent_of_the_mean_size": 2.8, "mean_absolute_difference_in_changes_between_members_as_percent_of_their_mean_size": 5.3}, "ωB97M-V in C-PCM against ωB97M-V": {"on_each_member's_sign": {"agree": 3, "disagree": 0}, "on_each_pair's_order": {"agree": 3, "disagree": 0}, "mean_difference": 7.3, "mean_absolute_difference_as_percent_of_the_mean_size": 2.0, "mean_absolute_difference_in_changes_between_members_as_percent_of_their_mean_size": 7.6}}}]}